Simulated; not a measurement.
{"formula": "Cs2Co3S4", "space_group": "Ibam", "property": "phonon spectrum", "method": {"name": "harmonic phonons by finite displacements in r²SCAN", "program": "The DFT code for the forces and phonopy 4.13 for the interpolation, with our own scripts for the force constants and sums", "known_error": "In our tests of r²SCAN on magnetic insulators, mostly with a U, the highest optical frequency at Γ, without any longitudinal shift, was typically 1% from the measured one and at worst 35% (17 crystals), and the entropy, which lacks the spins' part, up to 22% too low (4)."}, "notes": ["The force constants are from frozen waves at 5 distinct wavevectors, on a superlattice that is at least 11 Å across.", "The LO–TO splitting is from Born charges and ε∞ found by perturbation theory with PBEsol+U, on the crystal as relaxed in PBEsol+U, with a U of 3.32 eV on Co, so the longitudinal modes and the highest frequency are less sure than the rest.", "The optical frequencies at Γ are without the shift of the longitudinal modes.", "The sums over the modes are given whether or not the crystal survives to each temperature, and leave out anharmonicity, thermal expansion and the spins' part.", "An instability between the calculated wavevectors could be missed, as could a weak one to a uniform strain.", "The Debye temperature is that of a Debye spectrum with the same mean frequency, and can lie far from the usual one, which rests on the sound waves.", "The dispersion's lines are in the reciprocal axes of the conventional cell, and run from Γ up to the wave that doubles the primitive cell. A point with * is interpolated, which is least sure for the lowest branches, and can make a real mode imaginary. At ζ = 0 the longitudinal modes have their shift for that direction.", "Wavevectors q are in the reciprocal axes of the conventional cell.", "The remaining notes are on the crystal's structure and ground state.", "r²SCAN's large moments can open a gap in a chalcogenide or pnictide of Fe, Co or Ni that is really a metal, as FeSe is, though a real gap may also be over twice as wide.", "r²SCAN can choose the wrong magnetic order, or give one to a crystal that really has none."], "caution": "The crystal's structure or ground state is in some doubt; see the notes after the results.", "structure": {"cell": {"a": 5.679, "b": 11.233, "c": 13.86}, "sites": [["Cs", "8j", 0.2357, 0.3789, 0], ["Co", "4a", 0, 0, 0.25], ["Co", "8g", 0, 0.2656, 0.25], ["S", "16k", 0.2233, 0.133, 0.1616]], "relaxed_in": "r²SCAN", "starting_structure": "a measured one from the Crystallography Open Database"}, "values": {"has_imaginary_modes": false, "highest_frequency_cm-1": 334, "optical_frequencies_at_gamma_cm-1": [53, 54, 54, 56, 58, 59, 63, 66, 67, 75, 75, 80, 87, 90, 92, 103, 108, 114, 117, 122, 123, 132, 133, 143, 151, 157, 169, 215, 218, 223, 226, 229, 230, 240, 241, 279, 281, 285, 285, 293, 296, 297, 297, 300, 302, 303, 306, 314, 314, 315, 324], "highest_longitudinal_frequency_at_gamma_cm-1": 334, "frequencies_at_zone_boundary_cm-1": {"q = (0, 1/2, 1/2)": [34, 34, 42, 42, 54, 54, 59, 59, 65, 65, 70, 70, 72, 72, 77, 77, 87, 87, 105, 105, 114, 114, 126, 126, 133, 133, 146, 146, 165, 165, 217, 217, 226, 226, 229, 229, 240, 240, 281, 281, 284, 284, 290, 290, 299, 299, 307, 307, 308, 308, 314, 314, 326, 326], "q = (0, 0, 1)": [44, 44, 45, 47, 50, 55, 57, 59, 59, 64, 66, 70, 76, 76, 78, 84, 84, 89, 101, 107, 114, 116, 122, 123, 133, 134, 142, 150, 158, 168, 217, 217, 223, 229, 229, 231, 238, 240, 283, 284, 285, 287, 291, 292, 293, 298, 300, 301, 302, 308, 318, 318, 322, 330], "q = (1/2, 0, 1/2)": [45, 45, 52, 52, 55, 55, 59, 59, 64, 64, 74, 74, 83, 83, 87, 87, 90, 90, 98, 98, 107, 107, 112, 112, 119, 119, 155, 155, 156, 156, 226, 226, 230, 230, 234, 234, 247, 247, 278, 278, 286, 286, 287, 287, 301, 301, 301, 301, 302, 302, 306, 306, 323, 323], "q = (1/2, 1/2, 0)": [47, 49, 49, 52, 53, 54, 57, 59, 61, 68, 69, 70, 73, 80, 85, 92, 93, 98, 103, 104, 109, 109, 116, 120, 122, 123, 129, 129, 169, 169, 224, 226, 229, 230, 239, 240, 241, 241, 278, 280, 281, 284, 294, 296, 299, 300, 300, 301, 301, 302, 303, 308, 320, 325]}, "dispersion_cm-1": {"(ζ, 0, 0)": {"ζ = 0": [0, 0, 0, 53, 54, 54, 56, 58, 59, 63, 67, 70, 75, 75, 80, 87, 90, 92, 103, 108, 114, 117, 123, 123, 132, 133, 143, 151, 157, 169, 215, 218, 223, 226, 229, 230, 241, 244, 279, 281, 285, 285, 293, 296, 297, 300, 302, 302, 306, 314, 314, 315, 324, 334], "ζ = 1/2*": [45, 45, 52, 54, 55, 55, 58, 60, 61, 65, 74, 75, 84, 84, 85, 88, 89, 92, 93, 101, 107, 107, 109, 114, 119, 119, 154, 155, 156, 157, 225, 227, 229, 230, 233, 234, 247, 247, 276, 281, 286, 287, 287, 288, 300, 300, 301, 301, 303, 303, 303, 309, 320, 325], "ζ = 1": [44, 44, 45, 47, 50, 55, 57, 59, 59, 64, 66, 70, 76, 76, 78, 84, 84, 89, 101, 107, 114, 116, 122, 123, 133, 134, 142, 150, 158, 168, 217, 217, 223, 229, 229, 231, 238, 240, 283, 284, 285, 287, 291, 292, 293, 298, 300, 301, 302, 308, 318, 318, 322, 330]}, "(0, ζ, 0)": {"ζ = 0": [0, 0, 0, 53, 54, 54, 56, 58, 59, 63, 66, 72, 75, 75, 80, 87, 90, 92, 103, 108, 114, 117, 123, 123, 132, 133, 143, 152, 157, 169, 215, 222, 223, 226, 229, 230, 240, 241, 279, 281, 285, 285, 293, 297, 297, 300, 301, 303, 306, 314, 314, 315, 324, 334], "ζ = 1/2*": [31, 33, 49, 50, 51, 52, 54, 56, 64, 65, 67, 71, 73, 74, 77, 81, 84, 84, 104, 107, 114, 114, 126, 126, 133, 133, 146, 146, 164, 165, 216, 218, 225, 226, 227, 230, 240, 240, 280, 283, 284, 285, 289, 291, 298, 300, 306, 306, 308, 309, 311, 315, 325, 329], "ζ = 1": [44, 44, 45, 47, 50, 55, 57, 59, 59, 64, 66, 70, 76, 76, 78, 84, 84, 89, 101, 107, 114, 116, 122, 123, 133, 134, 142, 150, 158, 168, 217, 217, 223, 229, 229, 231, 238, 240, 283, 284, 285, 287, 291, 292, 293, 298, 300, 301, 302, 308, 318, 318, 322, 330]}, "(0, 0, ζ)": {"ζ = 0": [0, 0, 0, 53, 54, 54, 56, 58, 59, 63, 66, 67, 75, 75, 80, 87, 92, 103, 108, 111, 114, 117, 123, 123, 132, 133, 143, 151, 157, 169, 215, 218, 223, 226, 229, 230, 240, 241, 279, 281, 285, 285, 293, 296, 297, 297, 301, 302, 303, 306, 314, 314, 324, 330], "ζ = 1/2*": [25, 25, 40, 50, 54, 56, 57, 58, 59, 63, 64, 64, 73, 75, 84, 86, 89, 102, 104, 107, 114, 116, 123, 123, 132, 134, 142, 150, 158, 169, 216, 217, 223, 227, 229, 230, 240, 241, 281, 282, 285, 285, 292, 295, 295, 298, 300, 301, 302, 307, 316, 316, 323, 330], "ζ = 1": [44, 44, 45, 47, 50, 55, 57, 59, 59, 64, 66, 70, 76, 76, 78, 84, 84, 89, 101, 107, 114, 116, 122, 123, 133, 134, 142, 150, 158, 168, 217, 217, 223, 229, 229, 231, 238, 240, 283, 284, 285, 287, 291, 292, 293, 298, 300, 301, 302, 308, 318, 318, 322, 330]}}, "density_of_states": {"bin_width_cm-1": 20, "percent_of_modes": [0, 2, 13, 12, 9, 9, 5, 5, 2, 0, 1, 10, 3, 2, 13, 12, 3]}, "mean_frequency_cm-1": 173, "mean_frequency_by_element_cm-1": {"Cs": 61, "Co": 169, "S": 232}, "debye_temperature_of_the_mean_frequency_K": 332, "widest_gap_cm-1": 46, "branch_groups": [{"branches": 30, "range_cm-1": [0, 169], "kinetic_energy_percent": {"Cs": 40, "Co": 38, "S": 22}}, {"branches": 8, "range_cm-1": [215, 249], "kinetic_energy_percent": {"S": 66, "Co": 33}}, {"branches": 16, "range_cm-1": [276, 334], "kinetic_energy_percent": {"S": 76, "Co": 24}}], "zero_point_energy_meV_per_atom": 32.2, "vibrational_free_energy_meV_per_atom": {"50 K": 31, "100 K": 26, "200 K": 5, "298 K": -27, "600 K": -167, "1000 K": -412}, "vibrational_entropy_J_per_K_mol_atoms": {"50 K": 5.4, "100 K": 13.6, "200 K": 26.6, "298 K": 35.5, "600 K": 52.3, "1000 K": 64.8}, "isochoric_heat_capacity_J_per_K_mol_atoms": {"50 K": 8.6, "100 K": 15.4, "200 K": 21.4, "298 K": 23.2, "600 K": 24.5, "1000 K": 24.8}, "isochoric_specific_heat_at_298_K_J_per_g_K": 0.365, "mean_on_site_force_constant_N_per_m": {"Cs": 32, "Co": 125, "S": 114}, "rms_displacement_along_one_axis_at_298_K_Å": {"Cs": 0.135, "Co": 0.107, "S": 0.11}, "rms_displacement_along_one_axis_at_0_K_Å": {"Cs": 0.047, "Co": 0.048, "S": 0.054}, "rms_displacement_by_axis_at_298_K_Å": {"Cs": {"a": 0.134, "b": 0.132, "c": 0.139}, "Co": {"a": 0.103, "b": 0.106, "c": 0.112}, "S": {"a": 0.107, "b": 0.108, "c": 0.113}}}, "ground_state": {"method": "r²SCAN", "program": "dft", "energy_above_hull_meV_per_atom": 0, "magnetic_order": "antiferromagnetic"}, "notes_on_the_results": {"notes": ["The zone's boundary is listed only where a wave doubles the cell. The softest mode there has 59% of its kinetic energy on Cs, 22% on Co and 18% on S. Cs moves furthest.", "The forces are those of its calculated antiferromagnetic order at 0 K.", "The remaining notes are on the crystal's structure and ground state.", "Learned potentials relaxed some other structures of this formula and put them higher, and DFT didn't calculate them, so one may still be lower.", "A non-collinear magnetic order, of which none was calculated, is likely to be lower."]}, "run_times": {"this_property": ["r²SCAN single point, 68 runs (spin-polarised): from 43 s (18 atoms, 128 k-points) to 3.3 min (36 atoms, 64 k-points) on 16 vCPUs, summing to 2.4 h.", "PBEsol+U single point, 4 runs (18 atoms, 24 k-points, spin-polarised): from 16 s (light settings) to 24 s on 4 vCPUs (AMD EPYC), summing to 78 s.", "PBEsol+U single point (18 atoms, 135 k-points, spin-polarised): 16 s on 16 vCPUs (AMD EPYC).", "PBEsol+U search for the lowest filling of the orbitals, 2 runs (18 atoms, 16 k-points, spin-polarised, light settings): 24 to 69 s each on 4 vCPUs (AMD EPYC).", "PBEsol+U relaxation (18 atoms, 24 k-points, spin-polarised, 5 steps): 17 s on 16 vCPUs (AMD EPYC).", "PBEsol+U single point with band energies, 3 runs (18 atoms, 135 k-points, spin-polarised): from 30 s (bands at 8 k-points) to 52 s (bands at 59 k-points) on 16 vCPUs (AMD EPYC), summing to 1.9 min.", "PBEsol+U DFPT permittivity and Born charges with their ground state (18 atoms, 45 k-points, further k-points of its own for the field's response, spin-polarised): 93 s on 16 vCPUs (AMD EPYC).", "phonopy, phonon spectrum and thermal properties from given force constants (18 atoms): 4 s on 4 vCPUs (AMD EPYC).", "phonopy, phonon density of states from given force constants (18 atoms): 3 s on 4 vCPUs (AMD EPYC).", "phonopy, phonon dispersion from given force constants (18 atoms): 2 s on 4 vCPUs (AMD EPYC).", "Together these used 39 vCPU-hours."]}}